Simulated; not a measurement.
{"material": "NiAl(110) on MgAl₂O₄(001) (spinel structure)", "family": "metal films on oxides and halides", "design": {"metal": "NiAl(110)", "substrate": "MgAl2O4(001)"}, "interface": "NiAl(110) on MgAl₂O₄(001) (spinel structure)", "metal_structure": "caesium chloride", "model": "A clean film on a clean face, at 0 K. It is strained to a common cell with at least six of its atoms to a layer, and never to a smaller one or a multiple of that, even where the two lattices match, so it usually meets the face at many different sites. The work of adhesion is the work to part them, or twice the metal's surface energy if that is less. The contact angle follows from it by the Young–Dupré equation.", "method": "r²SCAN+rVV10 with PAW at 450 eV, in the DFT code. The learned potential PET-MAD searched for the face's reconstruction and the film's placing, and DFT relaxed the lowest that it found, with the ceramic's lower half held and the film's outer layers rigid. There is no dipole correction. Each material's crystal and surface energy, and an insulator's band edges, were calculated once beforehand, and aren't among this design's timed runs.", "check_against_measurements": {"summary": "The work of adhesion was compared with published wetting, mostly read at second hand (Harding 1970, Ogino 1973, Li 1992, Gladkikh 2015, and others). Nearly all is of liquid drops, whose works were divided by 0.78, the median ratio of the liquids' measured tensions to the calculated surface energies. On 46 pairs, changes were 0.73 J/m² off, against 0.84 for predicting none, but changes of substrate alone were no better than predicting none, and Fe, Co and Ni on silica came out about 1 J/m² too low. So the least change is supported only for a change of metal. A single contact angle, fitted to all pairs, does better, at 0.60. Pairs that reacted in the laboratory were left out, though some are allowed here, such as Ti on MgO. The angle was not scored, and the height and the barrier are unchecked. Three pairs that were found later, on Y₂O₃ and BaTiO₃, were missed by 0.4 to 0.6 J/m², and leave those figures nearly as they are. Only 16 of the listed crystals were compared, so the rest are unchecked, as are films of Sb, Bi and compounds.", "properties": {"work of adhesion": {"bar": "missed, with an error in a change of 0.73 J/m² where at most 0.45 was allowed, and 73% of signs right where 80% were needed", "least_change_taken_as_resolved": "0.8 J/m²"}}, "failed": {"a work of adhesion's change between two substrates": "an error in a change of 0.68 J/m², against a bar of 0.45 and 0.60 for predicting no change"}}, "known_limit": "The work to part is the strained film's, while the metal's surface energy is the unstrained one. The contact angle, the cap on the work of adhesion and any interface energy therefore mix the two, and may be biased where the strain changes the film's area by over 5%, as it does in this cell. The size of that bias wasn't calculated.", "warnings": ["This face is polar, so half of its outermost plane was moved to the slab's other side. A real one may be compensated otherwise.", "The film is perfectly ordered, and none of its elements is let gather at a face. Its contact angle is only formal."], "work_of_adhesion_J_per_m2": 0.59, "work_to_part_J_per_m2": 0.59, "work_to_part_before_sides_relax_J_per_m2": 0.87, "work_to_part_by_PET_MAD_J_per_m2": 0.21, "given_back_as_sides_relax_J_per_m2": {"film": 0.14, "ceramic": 0.14}, "contact_angle_degrees": 135, "metal_surface_energy_J_per_m2": 2.0, "ceramic_surface_energy_mean_of_both_faces_J_per_m2": 1.57, "first_layer_above_highest_ceramic_atom_angstrom": 2.63, "first_layer_to_nearest_ceramic_atom": {"Al–Mg": {"least_angstrom": 3.19, "mean_angstrom": 3.6, "film_atoms": 6, "film_atoms_near_the_least": 3, "near_means_within_angstrom": 0.35}, "Al–O": {"least_angstrom": 1.91, "mean_angstrom": 3.0, "film_atoms": 6, "film_atoms_near_the_least": 1, "near_means_within_angstrom": 0.35}, "Al–Al": {"least_angstrom": 3.06, "mean_angstrom": 3.49, "film_atoms": 6, "film_atoms_near_the_least": 3, "near_means_within_angstrom": 0.35}, "Ni–Mg": {"least_angstrom": 3.12, "mean_angstrom": 3.88, "film_atoms": 6, "film_atoms_near_the_least": 1, "near_means_within_angstrom": 0.35}, "Ni–O": {"least_angstrom": 3.0, "mean_angstrom": 3.33, "film_atoms": 6, "film_atoms_near_the_least": 4, "near_means_within_angstrom": 0.35}, "Ni–Al": {"least_angstrom": 3.3, "mean_angstrom": 3.67, "film_atoms": 6, "film_atoms_near_the_least": 3, "near_means_within_angstrom": 0.35}}, "in_the_top_angstrom_of_a_cell_of_the_bare_face": "8 O, 3 Mg and 4 Al", "area_angstrom2": 65.1, "film_principal_strains": [-0.0015, -0.0586], "angle_as_laid_between_film_shortest_in_plane_bond_and_face_shortest_repeat_degrees": 33.7, "k_mesh": [3, 3, 1], "electron_barrier_with_HSE06_edges_eV": 3.52, "ceramic_HSE06_gap_on_its_mesh_eV": 7.25, "barrier_range_over_the_middle_atoms_eV": 0.64, "barrier_definition": "The bulk's HSE06 conduction edge, lined up on the electrostatic potential at the slab's middle atoms, less the slab's r²SCAN+rVV10 Fermi level. The range is the span of those atoms' line-ups. That span is between single sites of a thin, relaxed slab, and isn't the mean's error. In 173 test designs the innermost atoms alone moved the mean by at most about 0.25 eV.", "bulk_HSE06_and_r2SCAN_edges_seconds_on_16_CPUs": 7, "crystals": ["NiAl is indexed in Pm-3m, with a = 2.857 Å, as DFT relaxed it. It started from the Crystallography Open Database's entry 9008802, which PET-MAD relaxed first."], "structure_relaxed_by_PET_MAD": {"cell_angstrom": [[5.706, 5.706, 0.0], [-5.706, 5.706, 0.0], [0.0, 0.0, 26.387]], "elements": ["Mg", "O", "O", "O", "O", "Al", "Al", "Al", "Al", "O", "O", "O", "O", "Mg", "Mg", "O", "O", "O", "O", "Al", "Al", "Al", "Al", "O", "O", "O", "O", "Mg", "Mg", "O", "O", "O", "O", "Al", "Al", "Al", "Al", "O", "O", "O", "O", "Mg", "Mg", "O", "O", "O", "O", "Al", "Al", "Al", "Al", "O", "O", "O", "O", "Mg", "Al", "Al", "Al", "Al", "Al", "Al", "Ni", "Ni", "Ni", "Ni", "Ni", "Ni", "Al", "Al", "Al", "Al", "Al", "Al", "Ni", "Ni", "Ni", "Ni", "Ni", "Ni", "Al", "Al", "Al", "Al", "Al", "Al", "Ni", "Ni", "Ni", "Ni", "Ni", "Ni", "Al", "Al", "Al", "Al", "Al", "Al", "Ni", "Ni", "Ni", "Ni", "Ni", "Ni"], "positions_angstrom": [[-1.418, 1.421, 5.718], [-0.004, 11.315, 5.502], [0.004, 5.427, 5.536], [-0.007, 8.838, 5.535], [0.0, 2.95, 5.5], [-1.391, 9.968, 5.802], [-1.378, 4.291, 5.783], [1.39, 4.299, 5.802], [1.378, 9.973, 5.784], [2.936, 5.534, 5.738], [-2.94, 5.535, 5.719], [2.767, 3.025, 5.738], [-2.769, 3.024, 5.719], [-0.001, 7.133, 6.464], [1.419, 1.432, 5.716], [1.6, 4.295, 7.634], [-4.114, 4.265, 7.608], [4.105, 4.264, 7.634], [-1.593, 4.294, 7.608], [-2.83, 8.56, 7.757], [2.826, 8.565, 7.715], [-2.826, 5.7, 7.714], [2.828, 5.705, 7.757], [-1.541, 7.128, 7.762], [4.064, 7.136, 7.731], [-4.065, 7.128, 7.731], [1.539, 7.137, 7.762], [-0.0, 9.986, 8.686], [-0.0, 4.28, 8.686], [-2.84, 8.347, 9.636], [2.844, 8.455, 9.608], [-2.85, 5.824, 9.604], [2.854, 5.928, 9.657], [-4.282, 7.12, 9.61], [1.428, 7.163, 9.661], [-1.415, 7.122, 9.65], [-1.429, 1.45, 9.618], [-0.021, 2.672, 9.741], [0.042, 8.422, 9.824], [-0.018, 5.889, 9.748], [0.042, 0.154, 9.756], [2.857, 5.732, 11.769], [-2.839, 4.292, 10.849], [-1.279, 7.191, 11.646], [-1.263, 1.361, 11.613], [1.267, 1.494, 11.585], [1.258, 7.058, 11.624], [-0.012, 5.652, 11.566], [0.011, 11.411, 11.581], [0.007, 8.552, 11.696], [-0.017, 2.882, 11.61], [1.326, 4.275, 11.796], [1.226, 10.012, 12.045], [-1.256, 9.988, 11.794], [-1.161, 4.277, 11.778], [2.852, 2.868, 11.647], [1.378, 10.051, 13.966], [4.168, 12.886, 14.541], [-0.576, 11.945, 14.727], [2.262, 14.801, 14.728], [-2.49, 13.85, 14.662], [0.371, 16.709, 14.741], [3.674, 10.523, 14.784], [0.829, 7.717, 14.736], [1.796, 12.39, 14.765], [-1.023, 9.564, 14.708], [-0.112, 14.321, 14.825], [-2.958, 11.481, 14.831], [2.735, 11.463, 16.763], [-0.114, 8.623, 16.743], [0.842, 13.361, 16.791], [-2.001, 10.508, 16.782], [-1.072, 15.276, 16.794], [-3.926, 12.436, 16.79], [2.255, 9.098, 16.806], [5.106, 11.958, 16.816], [0.373, 10.981, 16.812], [3.223, 13.833, 16.815], [-1.543, 12.894, 16.825], [1.321, 15.75, 16.835], [1.312, 10.04, 18.866], [4.166, 12.893, 18.866], [-0.59, 11.942, 18.866], [2.263, 14.795, 18.866], [-2.492, 13.844, 18.866], [0.361, 16.697, 18.866], [3.69, 10.516, 18.866], [0.837, 7.663, 18.866], [1.788, 12.418, 18.866], [-1.065, 9.565, 18.866], [-0.114, 14.32, 18.866], [-2.967, 11.467, 18.866], [2.739, 11.467, 20.887], [-0.114, 8.614, 20.887], [0.837, 13.369, 20.887], [-2.016, 10.516, 20.887], [-1.065, 15.271, 20.887], [-3.918, 12.418, 20.887], [2.263, 9.089, 20.887], [5.116, 11.942, 20.887], [0.361, 10.991, 20.887], [3.214, 13.844, 20.887], [-1.541, 12.893, 20.887], [1.312, 15.746, 20.887]]}, "structure_relaxed_by_DFT": {"cell_angstrom": [[5.706, 5.706, 0.0], [-5.706, 5.706, 0.0], [0.0, 0.0, 26.387]], "elements": ["Mg", "O", "O", "O", "O", "Al", "Al", "Al", "Al", "O", "O", "O", "O", "Mg", "Mg", "O", "O", "O", "O", "Al", "Al", "Al", "Al", "O", "O", "O", "O", "Mg", "Mg", "O", "O", "O", "O", "Al", "Al", "Al", "Al", "O", "O", "O", "O", "Mg", "Mg", "O", "O", "O", "O", "Al", "Al", "Al", "Al", "O", "O", "O", "O", "Mg", "Al", "Al", "Al", "Al", "Al", "Al", "Ni", "Ni", "Ni", "Ni", "Ni", "Ni", "Al", "Al", "Al", "Al", "Al", "Al", "Ni", "Ni", "Ni", "Ni", "Ni", "Ni", "Al", "Al", "Al", "Al", "Al", "Al", "Ni", "Ni", "Ni", "Ni", "Ni", "Ni", "Al", "Al", "Al", "Al", "Al", "Al", "Ni", "Ni", "Ni", "Ni", "Ni", "Ni"], "positions_angstrom": [[-1.418, 1.421, 5.718], [-0.004, 11.315, 5.502], [0.004, 5.427, 5.536], [-0.007, 8.838, 5.535], [0.0, 2.95, 5.5], [-1.391, 9.968, 5.802], [-1.378, 4.291, 5.783], [1.39, 4.299, 5.802], [1.378, 9.973, 5.784], [2.936, 5.534, 5.738], [-2.94, 5.535, 5.719], [2.767, 3.025, 5.738], [-2.769, 3.024, 5.719], [-0.001, 7.133, 6.464], [1.419, 1.432, 5.716], [1.6, 4.295, 7.634], [-4.114, 4.265, 7.608], [4.105, 4.264, 7.634], [-1.593, 4.294, 7.608], [-2.83, 8.56, 7.757], [2.826, 8.565, 7.715], [-2.826, 5.7, 7.714], [2.828, 5.705, 7.757], [-1.541, 7.128, 7.762], [4.064, 7.136, 7.731], [-4.065, 7.128, 7.731], [1.539, 7.137, 7.762], [0.0, 9.986, 8.686], [0.0, 4.28, 8.686], [-2.841, 8.347, 9.63], [2.844, 8.454, 9.607], [-2.851, 5.822, 9.602], [2.853, 5.928, 9.653], [-4.282, 7.116, 9.609], [1.428, 7.162, 9.662], [-1.416, 7.119, 9.649], [-1.429, 1.448, 9.615], [-0.018, 2.67, 9.729], [0.043, 8.424, 9.812], [-0.015, 5.889, 9.745], [0.04, 0.152, 9.752], [2.855, 5.732, 11.75], [-2.84, 4.292, 10.852], [-1.282, 7.194, 11.626], [-1.265, 1.363, 11.605], [1.264, 1.495, 11.574], [1.254, 7.064, 11.617], [-0.013, 5.656, 11.563], [0.004, 11.415, 11.571], [-0.003, 8.555, 11.663], [-0.016, 2.884, 11.582], [1.328, 4.278, 11.806], [1.217, 10.009, 12.051], [-1.258, 9.991, 11.775], [-1.153, 4.276, 11.761], [2.849, 2.87, 11.632], [1.373, 10.047, 13.953], [4.167, 12.877, 14.546], [-0.578, 11.936, 14.716], [2.27, 14.792, 14.728], [-2.487, 13.837, 14.652], [0.372, 16.701, 14.737], [3.667, 10.507, 14.804], [0.834, 7.712, 14.761], [1.792, 12.382, 14.782], [-1.012, 9.553, 14.731], [-0.109, 14.313, 14.877], [-2.957, 11.469, 14.865], [2.74, 11.46, 16.774], [-0.112, 8.613, 16.756], [0.85, 13.35, 16.808], [-1.995, 10.498, 16.79], [-1.072, 15.274, 16.81], [-3.924, 12.429, 16.798], [2.253, 9.096, 16.805], [5.107, 11.953, 16.824], [0.381, 10.968, 16.814], [3.228, 13.825, 16.829], [-1.54, 12.889, 16.83], [1.322, 15.743, 16.834], [1.317, 10.037, 18.872], [4.17, 12.89, 18.872], [-0.585, 11.939, 18.872], [2.268, 14.792, 18.872], [-2.487, 13.841, 18.872], [0.366, 16.694, 18.872], [3.695, 10.513, 18.872], [0.842, 7.66, 18.872], [1.793, 12.415, 18.872], [-1.06, 9.562, 18.872], [-0.109, 14.317, 18.872], [-2.962, 11.464, 18.872], [2.744, 11.464, 20.892], [-0.109, 8.611, 20.892], [0.842, 13.366, 20.892], [-2.011, 10.513, 20.892], [-1.06, 15.268, 20.892], [-3.913, 12.415, 20.892], [2.268, 9.086, 20.892], [5.121, 11.939, 20.892], [0.366, 10.988, 20.892], [3.219, 13.841, 20.892], [-1.536, 12.89, 20.892], [1.317, 15.743, 20.892]]}, "run_times": ["search of a film's placings with PET-MAD (104 atoms): 112 s on 16 vCPUs (AMD EPYC).", "r²SCAN+rVV10 relaxation of a slab, 5 runs (48 to 104 atoms): 34 to 488 s each on 16 vCPUs (AMD EPYC, Intel Xeon).", "r²SCAN+rVV10 levels of a slab (104 atoms): 33 s on 16 vCPUs (AMD EPYC)."]}